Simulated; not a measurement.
{"material": "Fm-3m LaH₂(111) on P6/mmm YGa₂(11-20)", "family": "joints between two conductors", "design": {"substrate": "YGa2", "film": "LaH2", "fit": 1}, "method": "One abrupt interface between two stoichiometric slabs in vacuum, at 0 K, with the film strained to the substrate. Each crystal was relaxed beforehand in r²SCAN+rVV10 in VASP. The learned potential PET-MAD ranked its faces and endings, and with D3 chose the arrangement, and but for a ferromagnet set the film's thinning and inner displacements and each slab's far face, which DFT holds as they are. r²SCAN+rVV10 in our DFT code (PAW, 480 eV, dipole correction) relaxed up to 6 Å on each side of the interface, and the same atoms of each slab alone, for up to three pairs of endings. The values are those of the pair with the highest work of separation less what its two cuts cost in the potential.", "check_against_measurements": {"summary": "The works were compared with published values for 30 pairs. The 6 pairs of solid elements, whose values rest on estimated surface energies, were 0.27 J/m² off (root mean square), but the 24 of a metal on a carbide, nitride or boride, mostly measured as liquid drops and then raised by 28% (the median by which the solid metals' calculated surface energies exceed their liquids' measured surface tensions), were 1.3 J/m² too high on average, and their differences hardly beat predicting none (1.15 against 1.26 J/m²). The work functions of 41 faces, nearly all of elements, were 0.31 eV off, and 0.11 eV too low on average. Works between other compounds, and the distance, are unchecked. About a fifth of the library was added after this comparison: most of its magnets, ordered alloys and semimetals, every crystal of over 24 atoms, and those with Pr, Nd or a noble gas.", "properties": {"work of separation": {"bar": "missed, with an error in a change of 1.18 J/m², against a bar of 0.45 and 1.44 for predicting no change", "least_change_taken_as_resolved": "1.45 J/m²"}, "contact potential": {"bar": "missed, with an error in a change of 0.41 eV, against a bar of 0.30 and 0.82 for predicting no change", "least_change_taken_as_resolved": "0.45 eV"}}}, "warnings": ["Nothing tests whether the two crystals would react, or whether this interface could be grown. Other faces, endings or oxygen contents can give very different values."], "caution": "Some of these results are doubtful; see the notes after them.", "substrate": {"formula": "YGa2", "space_group": "P6/mmm", "lattice_lengths_A": [4.164, 4.164, 4.111], "face": "(11-20)", "cells_in_the_ending": 1, "outer_planes_before_relaxing": "YGa₂, YGa₂ at 2.1 Å", "bare_work_function_eV": 4.45}, "film": {"formula": "LaH2", "space_group": "Fm-3m", "lattice_lengths_A": [5.651, 5.651, 5.651], "face": "(111)", "cells_in_the_ending": 1, "outer_planes_before_relaxing": "H, La at 0.8 Å, H at 1.6 Å", "bare_work_function_eV": 2.44}, "fit": "2 cells of LaH₂(111) on 1 of YGa₂(11-20), with [10-1] along [0001], in 29.6 Å² and 42 atoms; the film is strained by +4.2% and +2.9% in the plane and −0.8% along its normal", "values": {"work_of_separation_J_per_m2": 2.17, "shortest_distance_across_A": 2.25, "contact_potential_eV": -2.01}, "standard_errors": {}, "definitions": {"work_of_separation_J_per_m2": "The energy to part the interface into two relaxed slabs, with the film still strained.", "shortest_distance_across_A": "The shortest distance between an atom of the substrate and one of the film.", "contact_potential_eV": "The film's work function less the substrate's, on the bare faces that join."}, "search": ["the learned potential PET-MAD, with D3's dispersion, relaxed 32 placings, and has a work of separation of 2.13 J/m² for this one", "YGa₂ ends, before relaxing and in one cell of its face, in YGa₂, YGa₂ at 2.1 Å", "LaH₂ ends, before relaxing and in one cell of its face, in H, La at 0.8 Å, H at 1.6 Å"], "other_endings": [], "bonding": "shortest distance across 2.25 Å (H–Y, the film's atom first); contacts within 1.17 times their covalent radii and 0.7 Å of both atoms' shortest: H–Y 3.4 per nm² at 2.25 Å, La–Ga 20.2 per nm² at 3.22–3.80 Å", "structure": {"cell_A": [[4.111, 0.0, 0.0], [0.0, 7.212, 0.0], [0.0, 0.0, 38.4]], "symbols": "Y Ga Ga Y Ga Ga Y Ga Ga Y Ga Ga Y Ga Ga Y Ga Ga H La H H La H H La H H La H H La H H La H H La H H La H", "substrate_atoms": 18, "positions_from_the_learned_potential_A": [[0.0, 3.6, 7.64], [2.05, 1.26, 7.35], [2.05, 5.94, 7.34], [0.0, 7.21, 9.62], [2.05, 4.85, 9.61], [2.05, 2.37, 9.61], [0.0, 3.6, 11.72], [2.06, 1.21, 11.74], [2.06, 6.0, 11.74], [0.0, 7.21, 13.84], [2.07, 4.8, 13.82], [2.04, 2.4, 13.85], [4.11, 3.6, 15.96], [2.06, 1.25, 15.97], [2.05, 5.98, 15.91], [0.0, 7.13, 17.78], [2.07, 4.87, 18.12], [2.04, 2.32, 18.24], [0.02, 1.68, 31.06], [0.02, 4.08, 30.22], [2.08, 2.87, 29.58], [0.02, 4.09, 27.88], [2.07, 2.88, 27.08], [0.02, 1.67, 26.3], [2.07, 2.88, 24.63], [0.02, 1.69, 23.9], [0.01, 4.08, 23.05], [0.0, 1.6, 21.47], [4.11, 4.0, 20.49], [2.05, 2.88, 21.37], [2.08, 5.29, 31.06], [2.08, 0.48, 30.22], [0.02, 6.48, 29.58], [2.07, 0.48, 27.88], [0.02, 6.49, 27.08], [2.07, 5.28, 26.3], [0.02, 6.49, 24.63], [2.07, 5.26, 23.87], [2.07, 0.47, 23.22], [2.06, 5.32, 21.44], [2.06, 0.47, 20.78], [0.01, 6.61, 20.0]], "relaxed_positions_A": [[0.0, 3.6, 7.64], [2.05, 1.26, 7.35], [2.05, 5.94, 7.34], [0.0, 7.21, 9.62], [2.05, 4.85, 9.61], [2.05, 2.37, 9.61], [0.0, 3.6, 11.72], [2.06, 1.21, 11.74], [2.06, 6.0, 11.74], [0.0, 7.22, 13.83], [2.06, 4.81, 13.82], [2.05, 2.4, 13.84], [4.11, 3.62, 15.99], [2.06, 1.26, 15.96], [2.05, 5.98, 15.91], [0.0, 7.14, 17.82], [2.06, 4.87, 18.13], [2.06, 2.33, 18.24], [0.01, 1.7, 31.02], [0.01, 4.1, 30.18], [2.07, 2.89, 29.54], [0.01, 4.11, 27.85], [2.06, 2.9, 27.05], [0.01, 1.69, 26.26], [2.06, 2.9, 24.6], [0.01, 1.69, 23.86], [0.01, 4.08, 23.02], [0.0, 1.53, 21.42], [4.11, 3.92, 20.47], [2.06, 2.79, 21.48], [2.07, 5.3, 31.02], [2.07, 0.49, 30.18], [0.01, 6.49, 29.54], [2.06, 0.5, 27.85], [0.01, 6.5, 27.05], [2.06, 5.29, 26.26], [0.01, 6.5, 24.6], [2.06, 5.29, 23.82], [2.06, 0.47, 23.21], [2.06, 5.23, 21.39], [2.06, 0.36, 20.8], [0.0, 6.56, 19.99]], "largest_force_eV_per_A": 0.022}, "notes_on_the_results": {"warnings": ["The interface has rearranged, moving an atom of H in LaH₂ by 1.7 Å. The work includes that, and another search could end elsewhere."]}, "run_times": ["structure search with the learned potential PET-MAD and D3 (42 atoms): 76 s on 16 vCPUs (AMD EPYC).", "r²SCAN+rVV10 relaxation of a slab in our DFT code, 3 runs (18 to 42 atoms): 13 to 53 s each on 16 vCPUs (AMD EPYC).", "r²SCAN+rVV10 single point of a slab in our DFT code, 3 runs (18 to 42 atoms): 12 to 110 s each on 16 vCPUs (AMD EPYC)."]}